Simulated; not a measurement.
{"formula": "Ba3YZr2O9", "space_group": "P-3m1", "property": "magnetocrystalline anisotropy and orbital moments", "method": {"name": "r²SCAN with spin–orbit coupling, by second variation with a local stand-in for r²SCAN's exchange–correlation kernel in the spins' response", "program": "dft", "known_error": "On 20 ferromagnetic metals in our tests, given their measured structures and orders, it had the measured easy direction for 15 and the anisotropy constant within a factor of two for 10, but another order can reverse its sign."}, "notes": ["These values belong to the calculated collinear order, which may well not be the real one, and another order would have others.", "The finest k-mesh has 1,152 points, with 133 empty bands and a smearing of 0.1 eV.", "An element's sites are numbered as they come in the structure.", "The remaining notes are on the crystal's structure and ground state.", "r²SCAN can give a metal moments that are too large, or that the real one lacks, and can choose the wrong order."], "caution": "The crystal's structure or ground state is in some doubt; see the notes after the results.", "structure": {"cell": {"a": 6.046, "c": 7.419}, "sites": [["Ba", "1a", 0, 0, 0], ["Ba", "2d", "1/3", "2/3", 0.3339], ["Y", "1b", 0, 0, 0.5], ["Zr", "2d", "1/3", "2/3", 0.8361], ["O", "3e", 0.5, 0, 0], ["O", "6i", 0.1722, 0.8278, 0.6758]], "relaxed_in": "r²SCAN", "starting_structure": "a calculated one from the Alexandria database"}, "values": {"anisotropy_constant_MJ_per_m3": null}, "ground_state": {"method": "r²SCAN", "program": "dft", "energy_above_hull_meV_per_atom": 60, "magnetic_order": "ferromagnetic", "kind_of_order_is_decided_in_this_method": false}, "notes_on_the_results": {"notes": ["None of the figures below is given as a value, since it is an oxide or a halide that comes out as a metal, which is often false and then spoils the anisotropy.", "Spin–orbit coupling is added to the collinear state by second variation. In r²SCAN the spin moments within atomic spheres are O1 0.10, O2 0.12 μB.", "The spins come out lying in the plane at right angles to c. Along c they cost 0.0004 meV per magnetic atom more, so K = −0.0027 MJ/m³, to within about 0.0090 from the k-points and their smearing.", "Orbital moments within atomic spheres, in second variation, with the spins along c and then along a, and positive where parallel to the atom's spin: O2 0.002 and 0.002 μB.", "The remaining notes are on the crystal's structure and ground state.", "The magnetic order is undecided, since the lowest states are too close to rank with confidence.", "The ground state's Fermi level lies about 0.2 eV below a gap of about 4.2 eV, with 1 hole between them for every 15 atoms. The crystal's carriers and moments are those of holes in its anions' p bands. A functional without exact exchange spreads such holes too far, and so can a hybrid on the same symmetric structure. A real crystal would probably trap them, on single anions or in bonds between two, and not be a magnetic metal."]}, "run_times": {"this_property": ["r²SCAN single point with force-theorem magnetic anisotropy, 2 runs (15 atoms, 144 k-points, spin-polarised): 33 s and 85 s (1,152-point k-mesh for the non-self-consistent bands) on 16 vCPUs (AMD EPYC).", "pymatgen, Ewald sums of magnetic dipoles: 1 s on 4 vCPUs (AMD EPYC).", "Together these used 32 vCPU-minutes."]}}